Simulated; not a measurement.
{"formula": "Na3Tm2InSe6", "space_group": "C2/m", "property": "point defect", "of": {"defect": "Mg on In's site"}, "method": {"name": "r²SCAN+rVV10 supercell at one k-point, searched from several starting structures in PBEsol, corrected for its size, and set against HSE06's band edges", "program": "VASP 6.6.1, with our DFT code for the band edges and the permittivity, and pydefect 0.10.1 for the correction", "known_error": "Twenty-four acceptors' levels were 0.26 eV from measured ones on average, and mostly too deep, and localised holes were up to 0.8 eV too deep; formation energies were 0.5 eV off for Schottky and Frenkel pairs, nearly all in halides, and a like calculation of neutral oxygen vacancies was 0.8 eV off."}, "notes": ["Charges from +1 to −1 were calculated, in a supercell of 48 atoms whose images lie 10.8 Å apart. There, at one mean-value k-point, away from Γ, VASP relaxed nine defect structures with PBEsol, and then, with r²SCAN+rVV10, the best at each charge that the defect held. A relaxation stops, often at its first step in the second functional, once it is predicted to gain under 4 meV more in the first or 8 meV in the second, and that gain is counted. One that runs out of steps may have up to 50 meV left. The size correction (after Kumagai and Oba) uses a static permittivity of 9.2 to 16.6 by axis.", "Only the nearest neighbours are listed, so longer bonds may be left out.", "The remaining notes are on the crystal's structure and ground state.", "Tm is calculated as trivalent, with its 4f electrons held in the core, so their moment and levels are left out. Its PAW file is pslibrary's, regenerated with an added f projector that was set by agreement with VASP.", "Tm's empty 4f level may really lie below the conduction band, and narrow the gap.", "The gap in r²SCAN+rVV10 is typically 20 to 30% too narrow, by our tests."], "caution": "Some of these results are doubtful; see the notes after them.", "structure": {"cell": {"a": 6.973, "b": 12.076, "c": 7.272, "beta": 108.61}, "sites": [["Na", "2a", 0, 0, 0], ["Na", "4g", 0, 0.3342, 0], ["Tm", "4h", 0, 0.1667, 0.5], ["In", "2d", 0, 0.5, 0.5], ["Se", "4i", 0.247, 0, 0.7281], ["Se", "8j", 0.2409, 0.3353, 0.7289]], "relaxed_in": "r²SCAN+rVV10", "starting_structure": "a calculated one from the Alexandria database"}, "values": {"host_band_gap_eV": 2.21, "stable_charges": [0, -1], "further_charges_may_be_stable": true, "transition_levels": [{"charges": "0/-1", "above_valence_band_eV": 0.29, "below_conduction_band_eV": 1.91}], "formation_energy_with_fermi_level_at_valence_band_top_eV": {"+1": 0.69, "0": 0.49, "-1": 0.79}, "formation_energy_with_fermi_level_in_mid_gap_eV": -0.32, "growth_for_these_energies": {"favours_the_defect": "most", "chemical_potentials_from_elements_at_0_K_eV": {"Mg": -2.87, "In": -1.99}, "in_equilibrium_with": ["the phases into which the crystal would decompose, in its place", "solid NaInSe₂ from the Materials Project", "solid MgSe from the Materials Project", "solid Na₂Se₃ (structure by analogy)", "solid Na₅In₂Se₆ (structure by analogy)"]}, "unpaired_electrons": {"0": 1, "-1": 0}}, "ground_state": {"method": "r²SCAN+rVV10", "program": "our DFT code", "energy_above_hull_meV_per_atom": 19, "magnetic_order_without_4f_moments": "none"}, "notes_on_the_results": {"notes": ["Aligned by the mean electrostatic potential, HSE06's valence-band top lies 0.27 eV below r²SCAN+rVV10's, and its conduction-band bottom 0.18 eV above r²SCAN+rVV10's, whose gap is 1.76 eV with the supercell's settings. The 4f electrons of Tm are held in the core, so any band edge, level or trapping that they would bring is left out. Unless it is said below, a deep level stays put while those edges move, so its depth changes by that edge's shift.", "At the level (0/−1) the hole is localised on and around one Se (one with 1 Mg, 3 Na and 2 Tm neighbours), though it is at the point of spreading. Its energy is taken from the orbital that it empties, in the distorted cell with that orbital filled, since r²SCAN would spread it out, and moves with the valence-band top from r²SCAN to HSE06. In our tests holes that spread this far over their neighbours came out 0.2 to 0.3 eV too deep in a cell of the usual size. So this acceptor may really be shallow. It isn't known whether the defect can turn positive, since no starting structure put a second hole into the first one's distortion.", "At a charge of −1, it has 6 Se at 2.78 Å, where In had 6 Se at 2.78 Å. At a charge of 0 the defect has the localised hole. 26% of its orbital is on one Se, with 30% in all on three more Se nearby. The first Se's bond to Mg, of 2.78 Å, lengthens by 0.13 Å, its 2 bonds to Tm, of 2.79 Å, lengthen by between 0.03 and 0.06 Å, and its 3 bonds to Na, of 2.96 Å, lengthen by between 0.03 and 0.08 Å.", "At a charge of +1 it or the atoms near it can rearrange, but the best such structure that was found misses being stable by 0.20 eV where it comes nearest: it has 6 Se at 2.56 to 2.87 Å, where In had 6 Se at 2.78 Å, and lies 0.5 Å off the site, and 2 Se atoms have moved 0.7 Å towards the defect's site, and two Se have formed a bond of 2.47 Å.", "The competing phases have Tm only as trivalent, so a real phase with another valence could raise the defect's least cost. These energies put the crystal 19 meV per atom above its competing phases of other formulas, which is within the functional's error, so it is taken as level with them, which narrows the chemical potentials' range or fixes them.", "The following capture's numbers are only for information, and aren't settled, since the carrier is loosely trapped, and in GaN such a one's emission came out 0.8 eV too low. At a charge of 0 the defect can capture an electron from the conduction-band bottom, which frees 1.91 eV. The atoms then move, by 2.4 amu^½ Å in mass-weighted distance, and give 0.33 eV to phonons, so the emission peaks at 1.59 eV. Of that relaxation, 0.16 eV is the correction for the cell's size, mostly for the ions' polarisation beyond it. The motion and its forces are only those within the cell. By the forces that set off that motion, the phonons' mean energy is 22 meV, and so the Huang–Rhys factor is 15. That makes the band 0.20 eV wide at half its height in the cold, and 0.31 eV at 300 K. The two states' parabolas cross 1.9 eV up, which is the classical barrier to capture without light. Any error in HSE06's gap passes into these energies.", "With the Fermi level less than 1.42 eV below the conduction-band bottom its energy is below zero, so it would form until it had pushed the Fermi level back."]}, "run_times": {"this_property": ["Our DFT code, r²SCAN single point, 2 runs (12 atoms): 21 s (32 k-points) and 47 s (135 k-points) on 4 vCPUs (Intel Xeon).", "Our DFT code, r²SCAN single point with band energies (12 atoms, 32 k-points, bands at 84 k-points): 12 s on 16 vCPUs (AMD EPYC).", "Our DFT code, r²SCAN single point with band energies, 3 runs (12 atoms): from 13 s (32 k-points, bands at 11 k-points) to 25 s (84 k-points, bands at 4 k-points) on 4 vCPUs (Intel Xeon), summing to 57 s.", "Our DFT code, HSE06 single point with band energies (12 atoms, 36 k-points, bands at 2 k-points): 97 s on 16 vCPUs (AMD EPYC).", "Our DFT code, r²SCAN DFPT Γ-point phonons, permittivity and Born charges with their ground state (12 atoms, 60 k-points, 320-point k-mesh for the field's response in a reduced basis): 15 min on 16 vCPUs (Intel Xeon).", "pydefect, finite-size charge corrections, 12 runs: 1 to 2 s each on 4 vCPUs (AMD EPYC), summing to 21 s.", "Its runs, timed or not, include those on the perfect crystal, and any on an element, but not those behind its hull of competing phases."]}}